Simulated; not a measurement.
{"formula": "C8H8Br2O", "space_group": "P2_1", "property": "spin–orbit splittings at the band edges", "method": {"name": "r²SCAN with spin–orbit coupling", "program": "dft", "known_error": "In our tests on 11 semiconductors with no atom heavier than tellurium, r²SCAN's split-off energies were typically 5% under the measured ones (in Carrier and Wei, arXiv:cond-mat/0403409), while its gaps are usually too narrow, and its spin splittings have had only one test against measurement (Sakano et al., arXiv:1205.3005)."}, "notes": ["The bands, and so the gap, were made self-consistent with spin–orbit coupling, with no atom moved.", "Coordinates of k are in the reciprocal axes of the conventional cell.", "The remaining notes are on the crystal's structure and ground state.", "In a crystal of molecules, the gap in r²SCAN+rVV10 was typically 35 to 45% narrower than by G₀W₀ in our tests."], "values": {"r²SCAN_gap_without_the_coupling_eV": 3.84, "r²SCAN_gap_with_the_coupling_eV": 3.84, "valence_top_at": "near k = (0.08, 0.5, 0)", "conduction_bottom_at": "near k = (0, 0.33, 0)", "valence_spin_splitting_meV": 0, "conduction_spin_splitting_meV": 1}, "structure": {"cell": {"a": 7.228, "b": 4.417, "c": 13.298, "beta": 93.86}, "sites": [["C", "2a", 0.0293, 0, 0.2178], ["C", "2a", 0.0526, 0.3126, 0.3753], ["C", "2a", 0.0537, 0.6038, 0.6959], ["C", "2a", 0.0669, 0.3021, 0.8494], ["C", "2a", 0.2207, 0.1015, 0.196], ["C", "2a", 0.2315, 0.5, 0.6797], ["C", "2a", 0.2423, 0.1995, 0.8283], ["C", "2a", 0.3256, 0.2953, 0.7434], ["H", "2a", 0.0341, 0.9055, 0.5685], ["H", "2a", 0.0471, 0.0511, 0.9688], ["H", "2a", 0.1121, 0.501, 0.3353], ["H", "2a", 0.1684, 0.193, 0.415], ["H", "2a", 0.2176, 0.3224, 0.1584], ["H", "2a", 0.2851, 0.9429, 0.1463], ["H", "2a", 0.3095, 0.1252, 0.2652], ["H", "2a", 0.4622, 0.2152, 0.7282], ["O", "2a", 0.0165, 0.7204, 0.066], ["Br", "2a", 0.3643, 0.6473, 0.5703], ["Br", "2a", 0.3744, 0.9374, 0.9203]], "relaxed_in": "r²SCAN+rVV10", "starting_structure": "a measured one from the Crystallography Open Database"}, "ground_state": {"method": "r²SCAN+rVV10", "program": "dft", "energy_above_hull_meV_per_atom": 166, "magnetic_order": "none"}, "notes_on_the_results": {"notes": ["Without the coupling, neither edge is a threefold level that lies clear of the other bands, so no split-off energy is given.", "Spins at the valence edge: the band's two branches lie within 1 meV of each other. At the zone-boundary point k = (0, 0.5, 0) the level is fourfold, or nearly, so no one linear coefficient describes it.", "Spins at the conduction edge: the band's two branches lie 1.0 meV apart. The edge is a valley away from the k-points at which time reversal makes them meet, so it has no linear coefficient. Of such points the band comes nearest to the edge at the zone-boundary point k = (0, 0, 0.5), 14 meV higher, near which its branches part by 2αk, with α of 0.09 eV Å roughly along [1 0 0] and next to nothing across it.", "The remaining notes are on the crystal's structure and ground state.", "Its volume ends 7% smaller than in the measured structure from which it began. The calculation leaves out thermal and zero-point expansion."]}, "run_times": {"this_property": ["r²SCAN single point (38 atoms, 24 k-points): 12 s on 4 vCPUs (Intel Xeon).", "r²SCAN single point (38 atoms, 100 k-points): 26 s on 16 vCPUs (Intel Xeon).", "r²SCAN single point with band energies, 3 runs (38 atoms, 24 k-points): from 11 s (bands at 39 k-points) to 18 s (bands at 70 k-points) on 16 vCPUs (Intel Xeon), summing to 43 s.", "r²SCAN+SOC single point with band energies (38 atoms, 24 k-points, with a search for the band edges over many further k-points): 2.6 min on 16 vCPUs (Intel Xeon).", "Together these used 61 vCPU-minutes."]}}